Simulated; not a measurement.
{"formula": "HfSe2", "space_group": "P-3m1", "property": "orbital make-up of the electronic states", "method": {"name": "r²SCAN+rVV10, with Löwdin's projections of the states", "program": "our DFT code", "known_error": "In our tests on 61 crystals, our DFT code and VASP agreed within 0.05 eV on a centre and 1 point on a share nine times in ten, but another choice of orbitals often changes a share by 10 to 60% of itself, and typically moves a centre by 0.1 eV, or by 0.3 for an early metal's d and 0.7 for a metal's p."}, "notes": ["Our DFT code projects the states on free atoms' orbitals, made orthogonal by Löwdin's method, and our own script averages over energy, so counts and shares are approximate.", "A shell's centre is the mean energy of the middle 80% of its filled states, over all its element's atoms, and its marks are the means around their 10% and 90% points. Its count includes its share of the bonds, so a formally empty shell has one too.", "Energies are from the valence-band top, and states are counted down to −17 eV. A shell may have gaps between its marks, so its centre is a mean and needn't be a level. Weight in a distant band can pull a mark far out, and the centre too.", "The shares of the highest filled and the lowest empty state are means over any states that are degenerate with them. Those within 0.3 eV can differ, since a flatter band nearby can outweigh that state.", "The rest of the states lies in shells that aren't named, such as most elements' outer s, or in no orbital, as between the atoms. Most metals' empty p shells aren't projected on, so their neighbours' counts and shares take in part of that weight.", "These states are calculated without spin–orbit coupling, which would split Hf 5d and Se 4p.", "The remaining notes are on the crystal's structure and ground state.", "With spin–orbit coupling a gap in r²SCAN+rVV10 is usually too narrow, so it needn't be nearer the real one than the gap without."], "caution": "The crystal's structure or ground state is in some doubt; see the notes after the results.", "values": {"filled_shells": {"Hf 5d": {"electrons_per_atom": 2.7, "centre_eV": null, "lower_mark_eV": null, "upper_mark_eV": -1.7}, "Se 4p": {"electrons_per_atom": 4.5, "centre_eV": -2.63, "lower_mark_eV": -4.4, "upper_mark_eV": -1.0}}, "shares_within_0.3_eV_of_the_valence_band_top_percent": {"Se 4p": 95, "Hf 5d": 4, "the rest": 2}, "shares_within_0.3_eV_of_the_conduction_band_bottom_percent": {"Hf 5d": 75, "Se 4p": 17, "the rest": 7}, "shares_of_the_highest_filled_state_percent": {"Se 4p": 98, "the rest": 2}, "shares_of_the_lowest_empty_state_percent": {"Hf 5d": 79, "Se 4p": 15, "the rest": 6}}, "structure": {"cell": {"a": 3.752, "c": 6.207}, "sites": [["Hf", "1a", 0, 0, 0], ["Se", "2d", "1/3", "2/3", 0.2511]], "relaxed_in": "r²SCAN+rVV10", "starting_structure": "a calculated one from the Materials Project"}, "ground_state": {"method": "r²SCAN+rVV10", "program": "our DFT code", "energy_above_hull_meV_per_atom": 0, "magnetic_order": "none"}, "notes_on_the_results": {"notes": ["Part of Hf 5d lies far down, among the s bands, which pull its lower mark down to −10.8 eV, and can pull its centre too, which comes out at −3.59 eV, so neither is given as a value.", "The remaining notes are on the crystal's structure and ground state.", "At its size, the gap in r²SCAN+rVV10 is typically 20 to 40% too narrow, by our tests, and can be under half the real one."]}, "run_times": {"this_property": ["Our DFT code, r²SCAN+rVV10 single point with density of states (3 atoms, 405 k-points, 2,601-point k-mesh for the density of states): 20 s on 4 vCPUs (AMD EPYC)."]}}